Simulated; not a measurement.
{"formula": "Li2In2SiSe6", "space_group": "Cc", "property": "point defect", "of": {"defect": "Al on Si's site"}, "method": {"name": "r²SCAN+rVV10 supercell at one k-point, searched from several starting structures in PBEsol, corrected for its size, and set against HSE06's band edges", "program": "VASP 6.6.1, with our DFT code for the band edges and the permittivity, and pydefect 0.10.1 for the correction", "known_error": "Twenty-four acceptors' levels were 0.26 eV from measured ones on average, and mostly too deep, and localised holes were up to 0.8 eV too deep; formation energies were 0.5 eV off for Schottky and Frenkel pairs, nearly all in halides, and a like calculation of neutral oxygen vacancies was 0.8 eV off."}, "notes": ["Charges from +1 to −1 were calculated, in a supercell of 66 atoms whose images lie 12.6 Å apart. There, at one mean-value k-point, away from Γ, VASP relaxed nine defect structures with PBEsol, and then, with r²SCAN+rVV10, the best at each charge that the defect held. A relaxation stops, often at its first step in the second functional, once it is predicted to gain under 4 meV more in the first or 8 meV in the second, and that gain is counted. One that runs out of steps may have up to 50 meV left. The size correction (after Kumagai and Oba) uses a static permittivity of 8.8 to 10.7 by axis.", "The remaining notes are on the crystal's structure and ground state.", "The gap in r²SCAN+rVV10 is typically 20 to 30% too narrow, by our tests."], "caution": "Some of these results are doubtful; see the notes after them.", "structure": {"cell": {"a": 12.67, "b": 7.368, "c": 12.614, "beta": 109.92}, "sites": [["Li", "4a", 0, 0.1016, 0], ["Li", "4a", 0.2102, 0.3007, 0.6654], ["In", "4a", 0.0222, 0.4035, 0.3127], ["In", "4a", 0.3441, 0.0674, 0.0095], ["Si", "4a", 0.2749, 0.2328, 0.2516], ["Se", "4a", 0.0178, 0.2544, 0.4978], ["Se", "4a", 0.1979, 0.2638, 0.0627], ["Se", "4a", 0.2044, 0.0191, 0.8029], ["Se", "4a", 0.2305, 0.4795, 0.335], ["Se", "4a", 0.3959, 0.2364, 0.6222], ["Se", "4a", 0.4635, 0.2485, 0.3021]], "relaxed_in": "r²SCAN+rVV10", "starting_structure": "a measured one from the Crystallography Open Database"}, "values": {"host_band_gap_eV": 2.46, "stable_charges": [1, 0, -1], "transition_levels": [{"charges": "+1/0", "above_valence_band_eV": null, "below_conduction_band_eV": null}, {"charges": "0/-1", "above_valence_band_eV": 0.65, "below_conduction_band_eV": 1.81, "kind": "hole localised at the defect"}], "formation_energy_with_fermi_level_at_valence_band_top_eV": {"+1": 0.74, "0": 1.19, "-1": 1.84}, "formation_energy_with_fermi_level_in_mid_gap_eV": 0.61, "growth_for_these_energies": {"favours_the_defect": "most", "chemical_potentials_from_elements_at_0_K_eV": {"Al": -2.57, "Si": -1.6}, "in_equilibrium_with": ["elemental Se", "solid LiAlSe₂ from the Materials Project", "solid LiIn₅Se₈ from Alexandria", "solid Li₂InAlSe₄ from OQMD"]}, "unpaired_electrons": {"+1": 0, "0": 1, "-1": 0}, "capture_of_a_carrier": {"charge_before": 0, "captures": "electron", "zero_phonon_line_eV": 1.81, "relaxation_energy_eV": 0.76, "mean_phonon_energy_meV": 22, "huang_rhys_factor": 34.5, "classical_barrier_to_nonradiative_capture_eV": 0.36, "emission_peak_if_radiative_eV": 1.05, "emission_width_at_300_K_eV": 0.48}}, "ground_state": {"method": "r²SCAN+rVV10", "program": "our DFT code", "energy_above_hull_meV_per_atom": 0, "magnetic_order": "none"}, "notes_on_the_results": {"notes": ["Aligned by the mean electrostatic potential, HSE06's valence-band top lies 0.32 eV below r²SCAN+rVV10's, and its conduction-band bottom 0.20 eV above r²SCAN+rVV10's, whose gap is 1.94 eV with the supercell's settings. Unless it is said below, a deep level stays put while those edges move, so its depth changes by that edge's shift.", "The level (+1/0) isn't settled, since if the localised hole comes out too deep, it comes out too near the valence band. The crossing (+1/−1) doesn't depend on that, and lies 0.55 eV above the valence-band top. At the level (0/−1) the hole is localised on a pair of Se that were 4.01 Å apart. Its energy is taken from the orbital that it empties, in the distorted cell with that orbital filled, since r²SCAN would spread it out, and moves with the valence-band top from r²SCAN to HSE06.", "At a charge of −1, it has 4 Se at 2.35 Å, where Si had 4 Se at 2.26 Å. At a charge of +1, it has 4 Se at 2.28 to 2.44 Å, where Si had 4 Se at 2.26 Å, and one In atom has moved 0.8 Å away from the defect's site, and two Se have formed a bond of 2.43 Å. At a charge of 0 the defect has the localised hole. It is shared by two Se, which close from 4.01 to 3.45 Å and hold 48% and 35% of its orbital.", "At a charge of 0 the defect can capture an electron from the conduction-band bottom, which frees 1.81 eV. The atoms then move, by 7.1 amu^½ Å in mass-weighted distance, and give 0.76 eV to phonons, so the emission peaks at 1.05 eV. Of that relaxation, 0.13 eV is the correction for the cell's size, mostly for the ions' polarisation beyond it. The motion and its forces are only those within the cell. By the forces that set off that motion, the phonons' mean energy is 22 meV, and so the Huang–Rhys factor is 35. That makes the band 0.30 eV wide at half its height in the cold, and 0.48 eV at 300 K. The two states' parabolas cross 0.36 eV up, which is the classical barrier to capture without light. Any error in HSE06's gap passes into these energies. Stiff modes rule the phonons' mean energy, so the Huang–Rhys factor is a lower bound. In our tests in GaN, this method's emission peaks were 0.15 to 0.9 eV too low.", "These numbers aren't settled, and are only for information. Counted from the valence-band top, the runs put the level (+1/0) at 0.45 eV.", "With the Fermi level less than 0.62 eV below the conduction-band bottom its energy is below zero, so it would form until it had pushed the Fermi level back.", "The charge 0 is stable by only 0.10 eV, which is within this method's error, so it may not be stable at all. This Al has no valence electron left to give once the defect's charge is −1, so at +1 the further holes are on the host's atoms. Only the nearest neighbours are listed, so longer bonds may be left out. HSE06 often makes so wide a gap too narrow, by a few tenths of an eV or, in the widest, by over 2 eV, so levels may lie further from one edge or both than is given, and one just inside the true gap may be missed. The edges' error also passes into the formation energies of charged states, and of those with a shallow or localised carrier."]}, "run_times": {"this_property": ["Our DFT code, r²SCAN single point (22 atoms, 24 k-points): 23 s on 4 vCPUs (AMD EPYC).", "Our DFT code, r²SCAN single point (22 atoms, 75 k-points): 15 s on 16 vCPUs (AMD EPYC).", "Our DFT code, r²SCAN single point with band energies (22 atoms, 24 k-points, bands at 54 k-points): 36 s on 16 vCPUs (Intel Xeon).", "Our DFT code, r²SCAN single point with band energies (22 atoms, 24 k-points, bands at 5 k-points): 22 s on 4 vCPUs (AMD EPYC).", "Our DFT code, HSE06 single point (22 atoms, 24 k-points): 2.8 min on 32 vCPUs (Intel Xeon).", "Our DFT code, r²SCAN single point with band energies (22 atoms, 32 k-points, bands at 4 k-points): 57 s on 4 vCPUs (Intel Xeon).", "Our DFT code, r²SCAN DFPT Γ-point phonons, permittivity and Born charges with their ground state (22 atoms, 30 k-points, further k-points of its own for the field's response): 7.0 min on 16 vCPUs (Intel Xeon).", "pydefect, finite-size charge corrections, 15 runs: 2 to 3 s each on 4 vCPUs (Intel Xeon), summing to 33 s.", "Its runs, timed or not, include those on the perfect crystal, and any on an element, but not those behind its hull of competing phases."]}}